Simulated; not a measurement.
{"formula": "BaLaAuTe2S", "space_group": "Cmcm", "property": "Seebeck coefficient against doping and temperature", "of": {"carriers": "electrons"}, "method": {"name": "Boltzmann equation at a constant relaxation time, on r²SCAN's bands with spin–orbit coupling and without rVV10", "program": "The DFT code and BoltzTraP2 26.3.1", "known_error": "In our only tests with gaps over 1 eV in r²SCAN, on three oxides and TiCoSb, whose gaps reach 2.2 eV, it fell short of all 14 measured coefficients, typically by a third. Our checks add no k-points between the lines that a note describes, so a value can occasionally be off by several times what they show, above all where many bands cross near an edge, as in a supercell."}, "notes": ["Each mass is that of one parabolic band with as many electrons and the same conductivity or Seebeck coefficient. Those are of the electrons alone, and count the undoped crystal's own among them.", "The values without an axis are for grains of all orientations side by side.", "While one sign of carrier conducts, the coefficient depends on how the relaxation time changes with energy, and not on its length. The second set of values has scattering in proportion to the density of states, which in doped crystals missed measurements by more, nearly always falling short, and sometimes had the wrong sign.", "Doping only moves the Fermi level in the static crystal's bands, which is crude at 10²¹ per cm³. Phonon drag and polarons are left out, and whether the crystal can be so doped or so heated isn't calculated.", "The remaining notes are on the crystal's structure and ground state.", "Without spin–orbit coupling, a narrow gap in r²SCAN+rVV10 of a compound of Sb, Te, Hg or Tl can be too wide as well as too narrow."], "caution": "Some of these results are doubtful; see the notes after them.", "structure": {"cell": {"a": 4.458, "b": 14.866, "c": 10.985}, "sites": [["Ba", "4c", 0, 0.2761, 0.25], ["La", "4a", 0, 0, 0], ["Au", "4c", 0, 0.5256, 0.25], ["Te", "8f", 0, 0.3507, 0.5624], ["S", "4c", 0, 0.931, 0.25]], "relaxed_in": "r²SCAN+rVV10", "starting_structure": "a calculated one from the Open Quantum Materials Database"}, "values": {"net_doping_per_cm3": [1e+18, 1e+19, 1e+20, 1e+21], "seebeck_coefficient_microvolt_per_K": {"300 K": [-432, -244, -104, -32], "600 K": [-554, -358, -184, -63], "900 K": [-603, -426, -239, -89]}, "seebeck_coefficient_with_scattering_by_density_of_states_microvolt_per_K": {"300 K": [-352, -164, -48, -20], "600 K": [-460, -266, -103, -36], "900 K": [-514, -335, -156, -51]}, "seebeck_coefficient_by_axis_microvolt_per_K": {"a": {"300 K": [-428, -241, -106, -39], "600 K": [-558, -364, -191, -72], "900 K": [-613, -436, -250, -100]}, "b": {"300 K": [-440, -251, -98, -25], "600 K": [-545, -349, -168, -50], "900 K": [-572, -406, -218, -72]}, "c": {"300 K": [-430, -242, -105, -19], "600 K": [-553, -358, -184, -48], "900 K": [-608, -421, -233, -74]}}, "conductivity_over_relaxation_time_1e18_per_ohm_m_s": {"300 K": [0.058, 0.57, 4.9, 34], "600 K": [0.049, 0.49, 4.5, 33], "900 K": [0.044, 0.43, 4.1, 32]}, "conductivity_over_relaxation_time_by_axis_1e18_per_ohm_m_s": {"a": {"300 K": [0.088, 0.86, 7.4, 60], "600 K": [0.075, 0.75, 7.0, 59], "900 K": [0.07, 0.68, 6.6, 58]}, "b": {"300 K": [0.042, 0.42, 3.8, 18], "600 K": [0.036, 0.36, 3.2, 18], "900 K": [0.031, 0.29, 2.7, 17]}, "c": {"300 K": [0.043, 0.42, 3.6, 25], "600 K": [0.036, 0.36, 3.3, 23], "900 K": [0.032, 0.31, 3.0, 21]}}, "undoped_seebeck_coefficient_microvolt_per_K": {"600 K": -122, "900 K": -117}, "undoped_seebeck_coefficient_with_scattering_by_density_of_states_microvolt_per_K": {"600 K": -98, "900 K": -129}, "undoped_seebeck_coefficient_by_axis_microvolt_per_K": {"a": {"600 K": -84, "900 K": -135}, "b": {"600 K": 83, "900 K": 93}, "c": {"600 K": -564, "900 K": -395}}, "undoped_conductivity_over_relaxation_time_1e18_per_ohm_m_s": {"600 K": 0.00017, "900 K": 0.0097}, "undoped_conductivity_over_relaxation_time_by_axis_1e18_per_ohm_m_s": {"a": {"600 K": 0.00028, "900 K": 0.015}, "b": {"600 K": 0.00015, "900 K": 0.0084}, "c": {"600 K": 9.4e-05, "900 K": 0.0054}}, "undoped_carriers_of_each_sign_per_cm3": {"600 K": 2000000000000000.0, "900 K": 1.3e+17}, "fermi_level_above_the_conduction_band_bottom_eV": {"300 K": [-0.06, 0.01, 0.11, 0.34], "600 K": [-0.19, -0.07, 0.08, 0.34], "900 K": [-0.35, -0.17, 0.03, 0.32]}, "conductivity_mass_in_electron_masses": {"300 K": [0.49, 0.5, 0.57, 0.82], "600 K": [0.57, 0.58, 0.62, 0.85], "900 K": [0.65, 0.66, 0.69, 0.88]}, "seebeck_mass_in_electron_masses": {"300 K": [0.62, 0.65, 0.81, 1.1], "600 K": [0.8, 0.81, 0.9, 1.1], "900 K": [0.91, 0.92, 0.96, 1.0]}, "highest_power_factor_over_relaxation_time_1e10_W_per_m_K2_s": {"300 K": 5.5, "600 K": 18, "900 K": 30}, "doping_at_that_power_factor_per_cm3": {"300 K": 4e+20, "600 K": 3e+20, "900 K": 4e+20}, "seebeck_coefficient_at_that_power_factor_microvolt_per_K": {"300 K": -57, "600 K": -117, "900 K": -141}, "with_a_coefficient_of_at_least_100_microvolt_per_K": {"highest_power_factor_over_relaxation_time_1e10_W_per_m_K2_s": {"300 K": 5.3}, "doping_at_that_power_factor_per_cm3": {"300 K": 1e+20}, "seebeck_coefficient_at_that_power_factor_microvolt_per_K": {"300 K": -100}}, "gap_of_these_bands_eV": 1.03}, "ground_state": {"method": "r²SCAN+rVV10", "program": "dft", "energy_above_hull_meV_per_atom": 52, "magnetic_order": "none"}, "notes_on_the_results": {"notes": ["The undoped crystal's own electrons and holes change the coefficient by 10 μV/K or more up to 10¹⁸ per cm³ at 900 K, and the second set's often at heavier doping and lower temperature too. Those values hang on the gap, and on giving electrons and holes the same relaxation time. r²SCAN usually makes a gap too narrow.", "The bands have a gap of 1.03 eV, against a gap of 1.12 eV without spin–orbit coupling. r²SCAN puts empty f bands too low and filled ones too high, so these results would be unreliable if the narrow f bands of La lay near a band edge, which this calculation doesn't tell.", "Within 0.3 eV of their bottom, the conduction bands have minima at the zone-boundary point k = (0, 1, 0) (one valley), at the zone-boundary point k = (0, 1, 0) (one valley, 0.05 eV higher) and at Γ (one valley, 0.23 eV higher). Here k is in the reciprocal axes of the conventional cell. Valleys with a barrier of under 15 meV between them count as one. Where two bands cross, the interpolation can make the crossing look like a valley.", "The sums count the calculated bands' states within 1.2 eV of the band edges, with BoltzTraP2's limit on the Fermi function's argument (fd._FD_XMAX) set to 60. For the second set, our script finds the mean squared velocity at each energy in bins of 0.005 meV, on up to eight randomly shifted k-meshes.", "BoltzTraP2 interpolated the bands from 355 k-points that symmetry leaves distinct, and misses further points near the edges by about 1 meV. The crystal's lattice planes lie up to 11.0 Å apart, so each k-point near a band edge was put on a line of 12 across the zone, at right angles to those planes. As a check, the sums were repeated with lines of half as many, and with a Fourier series that is smoother from one line to the next, each time with other random shifts. That changes the given tables of Seebeck coefficients and conductivities by 4% or less, with a coefficient's size taken as at least 86 μV/K and at most 500.", "The undoped values hang on the gap, and the coefficient above all on the assumption that electrons and holes have the same relaxation time. At 600 K they hold only for a perfect crystal, since a real one's defects can outnumber so few carriers. At 300 K so few carriers cross the gap that they aren't given.", "The highest power factor is sought among the dopings of 10¹⁷ to 10²¹ per cm³ that give the coefficient the carriers' own sign, and leave the Fermi level within 0.5 eV of the gap. At 300 K its coefficient is under 100 μV/K in size, so the carriers' own conduction of heat would leave a poor thermoelectric."]}, "run_times": {"this_property": ["r²SCAN single point, 2 runs (12 atoms): 11 s (45 k-points) and 23 s (120 k-points) on 4 vCPUs (AMD EPYC).", "r²SCAN single point with band energies (12 atoms, 45 k-points, bands at 62 k-points): 11 s on 16 vCPUs (AMD EPYC).", "r²SCAN single point with band energies (12 atoms, 45 k-points, bands at 18 k-points): 22 s on 4 vCPUs (AMD EPYC).", "r²SCAN+SOC single point with band energies, 3 runs (12 atoms, 45 k-points): from 24 s (bands at 28 k-points) to 63 s (bands at 91 k-points) on 16 vCPUs (Intel Xeon), summing to 2.4 min.", "r²SCAN+SOC single point with band energies (12 atoms, 45 k-points, bands at 214 k-points): 4.1 min on 16 vCPUs (Intel Xeon).", "BoltzTraP2, band interpolation and Boltzmann transport, 3 runs (12 atoms, 11 bands): from 10 s to 12 s (both of those: 355 irreducible k-points) on 4 vCPUs (AMD EPYC), summing to 33 s.", "BoltzTraP2, band interpolation and search for valleys (12 atoms, 11 bands, 147 irreducible k-points): 3 s on 4 vCPUs (Intel Xeon).", "Together these used 1.9 vCPU-hours."]}}